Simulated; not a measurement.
{"property": "how strain changes a hop's barrier", "host": "zircon-type HfSiO4", "formula": "HfSiO4", "defect": "an interstitial Na", "symbol": "Na_i", "method": "Plane-wave PAW DFT, in a supercell of 180 sites with one k-point away from Γ, Gaussian smearing of 0.01 eV and no symmetry, at 0 K and without vibrations, dispersion or spin–orbit coupling. The starts are the lowest form and the highest saddle of the lowest path for long-range travel that a search with elastic bands had found in r²SCAN, without strain and with an older build. r²SCAN relaxed the atoms to 0.005 eV/Å without strain, and to 0.01 at each strain of the series. The saddle, to twice those forces, came from a minimum-mode search that tested its curvature and order once but not its ends, and was mostly followed by relaxations across that mode and our own Newton steps along it. HSE06 and PBEsol each moved the atoms again, without strain. Each method has its own lattice and elastic constants, and its cutoff's middle is 570 eV in r²SCAN, 510 eV in HSE06 and 510 eV in PBEsol. Each relaxed cell was searched for lower electronic states. A strained one starts from the unstrained structure and magnetic order, so another form may come lower under strain. Dipoles come from the stress less the perfect supercell's, averaged over the defect's own symmetry. Charged formation energies have Kumagai and Oba's correction, with r²SCAN's static permittivity and its slope in the strain. Their dipoles take the band edge's own slope, in place of the program's estimated offset. A barrier is a plain difference of energies.", "known_error": "This kind missed its check against measurements. The main methods missed five measured migration volumes, all small, by 93% of their mean size on average. Only one was in a host with a gap, germanium, where r²SCAN has the right sign but over twice the size. No saddle's anisotropy was checked. A migration volume can depend on the supercell's size, mostly in oxides and Ge. In r²SCAN a larger supercell changed 13 of 77 migration volumes by over 10% and 0.5 Å³, with a median of 19% among those. Ten of them were among the 32 in oxides, and two among the five in Ge.", "definitions": "Strain and stress are positive in tension. The conventional cell's a lies along x and its b in the plane of x and y, and tensors are listed as xx, yy, zz, yz, xz and xy. The elastic dipole is minus the formation energy's slope in the strain, with the atoms' chemical potentials fixed. The relaxation volume is that energy's slope in the pressure, where 1 Å³ is 6.24 meV/GPa. It's the crystal's change of volume at a fixed number of sites. An atom's listed neighbours are only its nearest, and may leave out bonds that are over about a tenth longer. A charged defect's values depend on where its electrons go, and have the Fermi level tied to the valence band's top unless they name the conduction band. Where a strain splits either edge, dipoles and slopes take its mean. The barrier is the saddle's energy over the lowest form's, which needn't lie beside it, and leaves out the defect's formation. The migration dipole is the saddle's less the mean over the lowest form's orientations, and a positive migration volume means that pressure raises the barrier. Under biaxial strain the crystal is a film on the named plane with a free face, and under uniaxial stress a bar along the named direction with free sides, both by linear elasticity. Slopes are for the printed orientation under each equivalent plane or direction. The series takes at each sign the one that lowers the energy most, as if the defect could turn, and does so for the form and the saddle separately, so it gives the easiest copy of this hop, which needn't be enough for long-range travel. The barrier's slopes hold only while a strain splits the lowest form's orientations by less than kT.", "notes": ["This charge needn't be the stable one at a given Fermi level.", "Without strain, one such path runs only along one line, or any equivalent one, and the search found none as low that spreads further."], "host_crystal": {"space_group": "I4_1/amd", "a_b_c_Å": {"r²SCAN": [6.581, 6.581, 5.971], "HSE06": [6.591, 6.591, 5.958], "PBEsol": [6.582, 6.582, 5.965]}, "volume_per_atom_Å3": {"r²SCAN": 10.78, "HSE06": 10.78, "PBEsol": 10.77}, "bulk_modulus_GPa": {"r²SCAN": 235, "HSE06": 231, "PBEsol": 226}, "elastic_constants_in_r²SCAN_GPa": {"C11": 448, "C12": 69, "C13": 156, "C33": 501, "C44": 117, "C66": 53}, "band_gap_eV": {"r²SCAN": 5.99, "HSE06": 7.24, "PBEsol": 5.37}, "gap_under_pressure_meV_per_GPa": {"r²SCAN": 24.8, "HSE06": 24.6, "PBEsol": 22.8}}, "lowest_form": {"charge": 1, "net_spin_μB": 0, "structure_in_r²SCAN": {"point_group_within_0.1_Å": "2", "in_words": "One Na lies between the sites, with 2 O at 2.00 Å, 4 O at 2.17 to 2.26 Å, 2 Si at 2.49 Å and 2 Hf at 2.72 Å. The host's other largest moves are O by 0.31 Å and O by 0.31 Å.", "nearest_atoms_Å": ["Na 0.00 0.00 0.00", "O 1.95 -0.31 0.32", "O -1.95 -0.30 -0.32", "O -0.43 1.80 1.14", "O 0.43 1.79 -1.14", "O 0.46 -1.42 -1.69", "O -0.46 -1.42 1.69", "Si -1.80 -1.55 0.75", "Si 1.80 -1.55 -0.75", "Hf -1.76 1.92 -0.77", "Hf 1.76 1.92 0.77"]}, "Bader_charges_and_volumes_in_r²SCAN": "Na +0.83 e and 5.8 Å³; the perfect host's Hf +2.81 e and 9.4 Å³; the perfect host's O -1.53 e and 13.1 Å³; the perfect host's Si +3.32 e and 2.8 Å³", "elastic_dipole_eV": {"r²SCAN": [17.1, 10.6, 3.7, 0.0, -1.6, 0.0], "HSE06": [17.1, 10.8, 3.7, 0.0, -1.6, 0.0], "PBEsol": [16.2, 10.2, 3.7, 0.0, -1.8, 0.0]}, "relaxation_volume_Å3": {"r²SCAN": 7.9, "HSE06": 8.1, "PBEsol": 7.8}, "relaxation_volume_with_the_Fermi_level_at_the_conduction_band_Å3": {"r²SCAN": 11.8, "HSE06": 12.1, "PBEsol": 11.5}}, "saddle": {"charge": 1, "net_spin_μB": 0, "structure_in_r²SCAN": {"point_group_within_0.1_Å": "2", "in_words": "One Na lies between the sites, with 4 O at 2.02 to 2.06 Å, 1 Si at 2.45 Å, 2 O at 2.50 Å, 1 Hf at 2.61 Å, 2 Si at 2.83 to 2.84 Å and 2 Hf at 2.87 Å.", "nearest_atoms_Å": ["Na 0.00 0.00 0.00", "O -0.40 1.94 -0.43", "O 1.94 -0.40 0.43", "O -1.73 -0.44 1.03", "O -0.44 -1.73 -1.02", "Si -1.74 -1.73 0.00", "O 1.62 0.49 -1.84", "O 0.49 1.62 1.84", "Hf 1.85 1.84 0.00", "Si -1.63 1.78 -1.49", "Si 1.78 -1.63 1.49", "Hf 1.78 -1.67 -1.51", "Hf -1.67 1.78 1.52"]}, "Bader_charges_and_volumes_in_r²SCAN": "Na +0.83 e and 5.9 Å³", "elastic_dipole_eV": {"r²SCAN": [15.0, 15.0, 3.1, -1.2, 1.2, 0.1], "HSE06": [15.1, 15.1, 3.3, -1.2, 1.2, 0.1], "PBEsol": [14.3, 14.3, 3.3, -1.2, 1.2, 0.2]}, "relaxation_volume_Å3": {"r²SCAN": 8.4, "HSE06": 8.7, "PBEsol": 8.3}, "relaxation_volume_with_the_Fermi_level_at_the_conduction_band_Å3": {"r²SCAN": 12.3, "HSE06": 12.6, "PBEsol": 12.0}}, "hop": {"largest_moves_between_its_ends": "Na by (-0.2, 0.2, -1.5) Å", "barrier_eV": {"r²SCAN": 0.17, "HSE06": 0.16, "PBEsol": 0.15}, "migration_dipole_eV": {"r²SCAN": [1.1, 1.1, -0.5, -1.2, 1.2, 0.1], "HSE06": [1.2, 1.2, -0.4, -1.2, 1.2, 0.1], "PBEsol": [1.1, 1.1, -0.4, -1.2, 1.2, 0.2]}, "migration_volume_Å3": {"r²SCAN": 0.5, "HSE06": 0.6, "PBEsol": 0.5}, "slopes_of_the_barrier": {"meV_per_%_of_biaxial_strain": {"(0 0 1)": {"r²SCAN": -26, "HSE06": -26, "PBEsol": -24}}, "meV_per_%_of_strain_under_uniaxial_stress": {"[1 0 0], [0 1 0]": {"r²SCAN": -12, "HSE06": -12, "PBEsol": -11}}}, "classical_rates_with_an_assumed_prefactor_of_1e13_per_s": {"at_400_°C": "A method's barrier is under 3 kT, so such a rate doesn't apply."}}, "agreement_of_the_methods": "Each of the defect's volumes and slopes has 3 methods. Of the 7 that aren't close to zero, they agree on every sign, and their range is a median 5% of the largest size.", "series_in_r²SCAN": {"hydrostatic_pressure": {"volume_change_%": [-1.5, 0.0, 1.5], "pressure_GPa": [3.67, 0.0, -3.39], "lowest_form": {"mean_distance_from_Na_to_its_4_nearest_O_Å": [2.08, 2.087, 2.094]}, "saddle": {"mean_distance_from_Na_to_its_4_nearest_O_Å": [2.035, 2.042, 2.049]}, "barrier_eV": [0.181, 0.17, 0.158]}, "biaxial_strain_on_(0 0 1)": {"strain_%": [-2.0, -1.0, 0.0, 1.0, 2.0], "stress_GPa": [-9.27, -4.41, 0.0, 3.98, 7.53], "volume_change_per_unit_strain": 1.38, "lowest_form": {"mean_distance_from_Na_to_its_4_nearest_O_Å": [2.071, 2.078, 2.087, 2.096, 2.107]}, "saddle": {"mean_distance_from_Na_to_its_4_nearest_O_Å": [2.024, 2.032, 2.042, 2.053, 2.065]}, "barrier_eV": [0.225, 0.196, 0.17, 0.144, 0.12]}, "uniaxial_stress_along_[1 0 0]_unless_another_is_named": {"strain_%": [-1.0, 0.0, 1.0], "stress_GPa": [-4.13, 0.0, 3.83], "volume_change_per_unit_strain": 0.65, "lowest_form": {"direction": ["[0 1 0]", null, "[1 0 0]"], "mean_distance_from_Na_to_its_4_nearest_O_Å": [2.084, 2.087, 2.093]}, "saddle": {"mean_distance_from_Na_to_its_4_nearest_O_Å": [2.038, 2.042, 2.048]}, "barrier_eV": [0.219, 0.17, 0.191]}}, "run_times": ["r²SCAN relaxation and search for lower states of the perfect supercell, in the DFT code (180 atoms): 201 s on 16 vCPUs (AMD EPYC).", "r²SCAN relaxation and search for lower states, in the DFT code (181 atoms): 168 s on 16 vCPUs (AMD EPYC).", "r²SCAN relaxations and searches for lower states under strain of the perfect supercell, in the DFT code, 4 runs (180 atoms): 239 to 641 s each on 16 vCPUs (AMD EPYC).", "r²SCAN relaxations and searches for lower states under strain, in the DFT code (181 atoms): 1,214 s on 16 vCPUs (AMD EPYC).", "r²SCAN saddle search and search for lower states, in the DFT code (181 atoms): 875 s on 16 vCPUs (AMD EPYC).", "r²SCAN saddle searches and searches for lower states under strain, in the DFT code (181 atoms): 1,947 s on 16 vCPUs (AMD EPYC).", "HSE06 relaxation and search for lower states of the perfect supercell, in the DFT code (180 atoms): 38 s on one H200.", "HSE06 relaxation and search for lower states, in the DFT code (181 atoms): 48 s on one H200.", "HSE06 saddle search and search for lower states, in the DFT code (181 atoms): 43 s on one H200.", "PBEsol relaxation and search for lower states of the perfect supercell, in the DFT code (180 atoms): 111 s on 8 vCPUs (AMD EPYC).", "PBEsol relaxation and search for lower states, in the DFT code (181 atoms): 160 s on 8 vCPUs (Intel Xeon).", "PBEsol saddle search and search for lower states, in the DFT code (181 atoms): 204 s on 8 vCPUs (Intel Xeon)."]}